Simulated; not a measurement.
{"formula": "Fe2Cr(PO4)3", "space_group": "R-3c", "property": "relaxed structure and formation energy", "method": {"name": "r²SCAN+U (U = 2.5 eV on Fe and 1 eV on Cr)", "program": "dft", "known_error": "On oxides and halides with a U in our tests, it missed measured formation enthalpies by 0.03 eV per atom and volumes by 1% on average. Its competing phases and elements may have used any of our builds. Put on one zero, their energies agreed within 0.13 meV per atom in nine of ten, but about one magnetic run in fifty ended in another state."}, "notes": ["A learned potential took the relaxation's first steps, and DFT finished it. No distortion of lower symmetry was looked for, except any that an order of spins or orbitals brings, so the crystal may be unstable against one.", "The hull is built from a list of measured and predicted phases of these elements, in the same method. Most of those were relaxed by a learned potential and then loosely by DFT, which in a few left the potential's cell as it was.", "The energies of the metals with a U, and of O₂, F₂ and Cl₂, each have a shift that is fitted to measured formation enthalpies.", "A label such as O1 counts that element's sites, in the structure's order.", "The formation energy is relative to Fe's fitted energy, Cr's fitted energy, black P (measured enthalpies usually start from red P or else from white P, which lies higher) and O₂'s fitted energy.", "In our tests on oxides, the gap in r²SCAN with a U missed measured ones by 0.5 eV on average, and was about as often too wide as too narrow.", "r²SCAN+U can choose the wrong magnetic order, or give one to a crystal that really has none."], "values": {"formation_energy_eV_per_atom": -2.246, "energy_above_hull_meV_per_atom": 42, "band_gap_eV": 2.76, "gap_is_direct": false, "least_direct_gap_eV": 2.77, "density_g_per_cm3": 3.53, "volume_Å3_per_atom": 11.72, "magnetic_order": "antiferromagnetic", "kind_of_order_is_decided_in_this_method": true, "net_moment_μB_per_formula_unit": 0.0, "dimensions_of_bonding": 3, "is_polar": false, "nearest_neighbours_Å": {"P–O": 1.51, "Fe–O": 1.9, "Cr–O": 2.04}, "neighbours": {"Fe": "6 O (3 at 1.90 and 3 at 2.10 Å) [FeO₆ octahedron, uneven bonds, angles 74 to 102°]", "Cr": "6 O at 2.04 Å [CrO₆ octahedron, angles 77 to 103°]", "P": "4 O (2 at 1.51 and 2 at 1.56 Å)", "O1": "1 P at 1.56 Å, 1 Cr at 2.04 Å and 1 Fe at 2.10 Å", "O2": "1 P at 1.51 Å and 1 Fe at 1.90 Å (P–O–Fe 150°)"}, "shortest_distances_of_other_pairs_Å": {"Fe–Cr": 2.93}, "lowest_mixture_of_other_formulas": [{"formula": "FePO4", "space_group": "P-1", "share_of_atoms": 0.667, "formation_energy_eV_per_atom": -2.197, "structure_is_from": "the Materials Project"}, {"formula": "CrPO4", "space_group": "Imma", "share_of_atoms": 0.333, "formation_energy_eV_per_atom": -2.47, "structure_is_from": "the Materials Project"}], "energy_above_that_mixture_meV_per_atom": 42}, "structure": {"cell": {"a": 8.548, "c": 20.001}, "sites": [["Fe", "12c", 0, 0, 0.1464], ["Cr", "6b", 0, 0, 0], ["P", "18e", 0.2999, 0, 0.25], ["O", "36f", 0.0076, 0.1748, 0.9289], ["O", "36f", 0.0128, 0.2067, 0.3122]], "relaxed_in": "r²SCAN+U (U = 2.5 eV on Fe and 1 eV on Cr)", "before_relaxation": {"source": "a calculated one from the Materials Project", "space_group": "R-3c", "cell": {"a": 8.614, "c": 20.351}, "sites": [["Fe", "12c", 0, 0, 0.1461], ["Cr", "6b", 0, 0, 0], ["P", "18e", 0.2984, 0, 0.25], ["O", "36f", 0.0091, 0.176, 0.9279], ["O", "36f", 0.013, 0.2062, 0.3117]]}}, "notes_on_the_results": {"notes": ["Through its 6 O, Fe shares a face with 1 Cr, and corners with 6 P. Through its 6 O, Cr shares faces with 2 Fe, and corners with 6 P. Through its 4 O, P shares corners with 4 Fe and 2 Cr.", "The FePO₄ in the mixture lies 17 meV per atom below a measured form, which is in space group P3_121 (COD 1518115).", "No other structure of this formula was found to lie lower.", "Occupations of the d shells' natural orbitals, out of 1 for each spin, with U = 1 eV on Cr and 2.5 eV on Fe: Fe, majority 1.00, 0.99 × 4 and minority 0.21 × 2, 0.11 × 2, 0.08; Cr, majority 0.98, 0.97 × 2, 0.28 × 2 and minority 0.21 × 2, 0.08 × 2, 0.06.", "The band gap is indirect, from the zone-boundary point k = (0.5, 0, 0.5) to the zone-boundary point k = (0, 0.5, 1). The least direct gap lies at the zone-boundary point k = (0, 0, 1.5). Here k is in the reciprocal axes of the conventional cell."]}, "run_times": {"relaxation_and_ground_state": ["The learned potential PET-OMat, first guess at the structure, which DFT may not use (36 atoms): 9 s on 4 vCPUs (Intel Xeon).", "r²SCAN+U single point, 8 runs (spin-polarised): from 7 s (36 atoms, 3×3×3 k-mesh) to 94 s (36 atoms, 98 k-points) on 16 vCPUs, summing to 3.6 min.", "r²SCAN+U single point, 17 runs (spin-polarised): from 9 s (36 atoms, 16 k-points, light settings) to 2.8 min (72 atoms, 8 k-points, light settings) on 4 vCPUs, summing to 8.4 min.", "r²SCAN+U relaxation (36 atoms, 3×3×3 k-mesh, spin-polarised, 6 steps): 23 s on 16 vCPUs (Intel Xeon).", "r²SCAN+U single point (36 atoms, 16 k-points, light settings): 19 s on 4 vCPUs (Intel Xeon 6975P-C).", "r²SCAN+U relaxation (36 atoms, 98 k-points, spin-polarised, 5 steps): 29 s on 16 vCPUs (AMD EPYC).", "r²SCAN+U single point with band energies, 3 runs (36 atoms, 98 k-points, spin-polarised): from 27 s (bands at 15 k-points) to 41 s (bands at 55 k-points) on 16 vCPUs (AMD EPYC), summing to 1.7 min.", "Together these used 2.2 vCPU-hours."]}}